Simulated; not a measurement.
{"formula": "BaGaAlTe4", "space_group": "P4/nbm", "property": "point defect", "of": {"defect": "La on Ba's site"}, "method": {"name": "HSE06 supercell at one k-point, with the atoms held where r²SCAN+rVV10 left them after a search in PBEsol, and corrected for its size", "program": "VASP 6.6.1, with our DFT code for the band gap and the permittivities, and pydefect 0.10.1 for the correction"}, "notes": ["Charges from +1 to −1 were calculated, in a supercell of 56 atoms whose images lie 13.4 Å apart. There, at one mean-value k-point, away from Γ, VASP relaxed ten defect structures with PBEsol, and then, with r²SCAN+rVV10, the best at each charge that the defect held. A relaxation stops, often at its first step in the second functional, once it is predicted to gain under 4 meV more in the first or 8 meV in the second, and that gain is counted. One that runs out of steps may have up to 50 meV left. The size correction (after Kumagai and Oba) uses a static permittivity of 9.3 to 11.8 by axis.", "Only the nearest neighbours are listed, so longer bonds may be left out.", "A shallow level's depth isn't the hybrid's own, since the model takes its mass and permittivity from the study in r²SCAN.", "The remaining notes are on the crystal's structure and ground state.", "The gap in r²SCAN+rVV10 is typically 20 to 30% too narrow, by our tests.", "With spin–orbit coupling a gap in r²SCAN+rVV10 is usually too narrow, so it needn't be nearer the real one than the gap without."], "caution": "Some of these results are doubtful; see the notes after them.", "structure": {"origin_choice": 2, "cell": {"a": 8.511, "c": 6.724}, "sites": [["Ba", "2a", 0.25, 0.25, 0], ["Ga", "2c", 0.75, 0.25, 0], ["Al", "2d", 0.75, 0.25, 0.5], ["Te", "8m", 0.0812, 0.9188, 0.2525]], "relaxed_in": "r²SCAN+rVV10", "starting_structure": "a calculated one, made by putting other elements into a structure from the Materials Project or the Crystallography Open Database and relaxing it with the learned potential PET-OMat"}, "values": {"host_band_gap_eV": 1.67, "stable_charges": [1, 0], "transition_levels": [{"charges": "+1/0", "above_valence_band_eV": 1.63, "below_conduction_band_eV": 0.04, "kind": "shallow donor"}]}, "ground_state": {"method": "r²SCAN+rVV10", "program": "our DFT code", "energy_above_hull_meV_per_atom": 0, "magnetic_order": "none"}, "notes_on_the_results": {"notes": ["VASP then ran HSE06 on two of the defect's structures and on the perfect cell, with the atoms held. Those are the states that were stable in r²SCAN or might become so, with any other spin that lay lowest in PBEsol but that neither of the two could hold, and the hybrid hasn't tested any other charge. The valence-band top is the perfect cell's highest level, moved by r²SCAN's step from its k-point to the true top, and the gap of 1.7 eV is HSE06's by our DFT code. These values leave out spin–orbit coupling, which narrows the ground state's gap by 0.25 eV.", "As the Fermi level rises through the gap, the defect's charge goes from +1 to 0. (+1/0) is shallow: no deeper state of its electron was found, and a hydrogen-like model with a calculated band mass of 0.28 free-electron masses binds it by roughly 0.037 eV. No negative state was found to be stable in the gap.", "Counting from the valence-band top, the study from r²SCAN+rVV10's energies, in the same gap, has (+1/0) shallow, about 0.037 eV from the conduction-band bottom by a hydrogen-like model.", "At a charge of +1, it has 8 Te at 3.46 Å and 4 Ga at 4.21 Å, where Ba had 8 Te at 3.59 Å and 4 Ga at 4.26 Å.", "Where La has a partly filled d or f shell, its levels are less sure, since its structures and spins come from semilocal functionals, and a hybrid too can misplace such a shell. At a charge of −1 the extra electrons spread widely from each of the search's usual starting structures that settled in PBEsol, whose conduction band lies too low. So four distorted starting structures were relaxed again at a k-point where that band lies 0.26 eV higher. None gave a settled structure with those electrons localised in the gap. A DX centre isn't ruled out."], "on_the_method": {"known_error": "Twenty donors' levels were 0.13 eV from measured ones on average, but the eight deeper than 0.1 eV were 0.3 off and the worst 1.2."}}, "run_times": {"this_property": ["Our DFT code, r²SCAN single point, 2 runs (14 atoms): 13 s (24 k-points) and 21 s (72 k-points) on 4 vCPUs (AMD EPYC).", "Our DFT code, r²SCAN single point with band energies (14 atoms, 24 k-points, bands at 34 k-points): 16 s on 16 vCPUs (AMD EPYC).", "Our DFT code, r²SCAN single point with band energies, 2 runs (14 atoms, 24 k-points): 19 s (bands at 11 k-points) and 19 s (bands at 8 k-points) on 4 vCPUs (AMD EPYC).", "Our DFT code, HSE06 single point with band energies (14 atoms, 36 k-points, bands at 1 k-point): 3.0 min on 16 vCPUs (AMD EPYC).", "Our DFT code, r²SCAN single point with band energies (14 atoms, 54 k-points, bands at 4 k-points): 16 s on 4 vCPUs (AMD EPYC).", "Our DFT code, r²SCAN DFPT Γ-point phonons, permittivity and Born charges with their ground state (14 atoms, 54 k-points, further k-points of its own for the field's response): 78 s on 16 vCPUs (AMD EPYC).", "pydefect, finite-size charge corrections, 11 runs: 2 s each on 4 vCPUs, summing to 22 s.", "Its runs, timed or not, include those on the perfect crystal, and the semilocal search for the defect's structures."]}}